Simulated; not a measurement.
{"formula": "CaZr2Ni9", "space_group": "R-3m", "property": "relaxed structure and formation energy", "method": {"name": "r²SCAN", "program": "dft", "known_error": "On magnetic metals in our tests, it missed measured formation enthalpies by 0.08 eV per atom and volumes by 2% on average. Its competing phases and elements may have used any of our builds. Put on one zero, their energies agreed within 0.13 meV per atom in nine of ten, but about one magnetic run in fifty ended in another state."}, "notes": ["A learned potential took the relaxation's first steps, and DFT finished it. No distortion of lower symmetry was looked for, except any that an order of spins or orbitals brings, so the crystal may be unstable against one.", "The hull is built from a list of measured and predicted phases of these elements, in the same method. Most of those were relaxed by a learned potential and then loosely by DFT, which in a few left the potential's cell as it was.", "In our tests the cohesive energies of 22 transition metals missed by 0.4 eV per atom on average, and a compound carries its elements' errors in proportion.", "The states at the Fermi level are averaged over about 0.1 eV.", "A label such as Ni1 counts that element's sites, in the structure's order.", "Our list of phases has no other structure of this formula, so none was compared."], "caution": "Some of these results are doubtful; see the notes after them.", "structure": {"cell": {"a": 4.865, "c": 23.535}, "sites": [["Ca", "3a", 0, 0, 0], ["Zr", "6c", 0, 0, 0.139], ["Ni", "3b", 0, 0, 0.5], ["Ni", "6c", 0, 0, 0.3335], ["Ni", "18h", 0.1641, 0.8359, 0.2485]], "relaxed_in": "r²SCAN", "before_relaxation": {"source": "a calculated one from the Alexandria database", "space_group": "R-3m", "cell": {"a": 4.914, "c": 23.798}, "sites": [["Ca", "3a", 0, 0, 0], ["Zr", "6c", 0, 0, 0.1394], ["Ni", "3b", 0, 0, 0.5], ["Ni", "6c", 0, 0, 0.3334], ["Ni", "18h", 0.1644, 0.8356, 0.248]]}}, "values": {"formation_energy_eV_per_atom": -0.285, "energy_above_hull_meV_per_atom": 48, "cohesive_energy_eV_per_atom": 4.9, "band_gap_eV": 0.0, "states_at_fermi_level_per_eV_per_atom": 0.86, "unenhanced_sommerfeld_coefficient_mJ_per_K2_per_mol_of_atoms": 2.04, "density_g_per_cm3": 7.75, "volume_Å3_per_atom": 13.4, "magnetic_order": "ferromagnetic", "kind_of_order_is_decided_in_this_method": false, "net_moment_μB_per_formula_unit": 1.52, "dimensions_of_bonding": 3, "is_polar": false, "nearest_neighbours_Å": {"Ni–Ni": 2.4, "Zr–Ni": 2.75, "Ca–Ni": 2.81}, "neighbours": {"Ca": "18 Ni (6 at 2.81 and 12 at 3.15 Å) and 2 Zr at 3.27 Å", "Zr": "12 Ni (6 at 2.75, 3 at 2.88 and 3 at 2.92 Å), 3 Zr at 3.10 Å and 1 Ca at 3.27 Å", "Ni1": "6 Ni at 2.40 Å and 6 Zr at 2.88 Å [icosahedron]", "Ni2": "9 Ni (3 at 2.43, 3 at 2.45 and 3 at 2.81 Å) and 3 Ca at 2.81 Å", "Ni3": "7 Ni at 2.40 to 2.47 Å, 3 Zr (2 at 2.75 and 1 at 2.92 Å) and 2 Ca at 3.15 Å [icosahedron]"}, "lowest_mixture_of_other_formulas": [{"formula": "ZrNi3", "space_group": "P6_3/mmc", "share_of_atoms": 0.4, "formation_energy_eV_per_atom": -0.441, "structure_is_from": "the Materials Project"}, {"formula": "Ca5Ni13", "space_group": "R-3m", "share_of_atoms": 0.3, "formation_energy_eV_per_atom": -0.118, "structure_is_from": "our own calculations"}, {"formula": "Zr2Ni7", "space_group": "C2/m", "share_of_atoms": 0.3, "formation_energy_eV_per_atom": -0.402, "structure_is_from": "the Materials Project"}], "energy_above_that_mixture_meV_per_atom": 48}, "notes_on_the_results": {"notes": ["The formation energy is relative to fcc Ca, ω-Zr (lower in r²SCAN than its usual form) and ferromagnetic fcc Ni.", "The magnetic order is undecided, since the lowest states are too close to rank with confidence. DFT often gives a metal weak moments that the real one lacks, so this one's may not be real."]}, "run_times": {"relaxation_and_ground_state": ["The learned potential PET-OMat, first guess at the structure, which DFT may not use (12 atoms): 8 s on 4 vCPUs (Intel Xeon).", "r²SCAN single point, 6 runs (12 atoms): from 9 s (256 k-points, light settings) to 23 s (256 k-points, spin-polarised, light settings) on 4 vCPUs (AMD EPYC), summing to 97 s.", "r²SCAN single point, 24 runs (spin-polarised): from 10 s (12 atoms, 500 k-points) to 73 s (12 atoms, 784 k-points) on 16 vCPUs, summing to 9.1 min.", "r²SCAN relaxation (12 atoms, 256 k-points, spin-polarised, 4 steps): 21 s on 16 vCPUs (Intel Xeon).", "r²SCAN single point, 2 runs (12 atoms, 256 k-points, spin-polarised, light settings): 5.0 to 5.8 min each on 4 vCPUs (AMD EPYC).", "r²SCAN single point, 5 runs (spin-polarised, light settings): from 3.0 min to 9.0 min (both of those: 12 atoms, 256 k-points) on 16 vCPUs (AMD EPYC), summing to 28 min.", "r²SCAN single point with band energies (12 atoms, 784 k-points, bands at 154 k-points, spin-polarised): 32 s on 16 vCPUs (AMD EPYC).", "Together these used 11 vCPU-hours."]}}